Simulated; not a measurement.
{"step": "Rh(acac)* → Rh(CH3C(O)CHC(CH2)O)* + H*", "abbreviations": {"acac": "acetylacetonate, C5H7O2"}, "face": "MnP-type RhSi(011)", "about": "Part of a network of reactions for the thermal atomic layer deposition of RhSi on itself. The slab was cut from the crystal at rev-vdW-DF2's lattice (a = 5.570, b = 3.107, c = 6.393 Å), and is 7.0 Å thick, with its lowest 50% of atoms held and Si outermost. In rev-vdW-DF2 it had the lowest surface energy of 38 endings of 9 low-index faces that aren't polar, each in its smallest cell, at chemical potentials midway between those of the film's equilibria with its two neighbouring solids. In rev-vdW-DF2's tests of this slab with Cl, CO and an adatom, a finer k-mesh than the energies' moved an energy of adsorption by up to 0.02 eV (1.2%), and more held layers by 0.05 eV (3.8%), where the percentages are of those energies' mean size. The film is taken to be this form of the crystal, though it may grow in another, or be amorphous.", "method": "Plane-wave PAW DFT in our DFT code. rev-vdW-DF2 made the structures and vibrations, from starts that learned potentials proposed, and r²SCAN+rVV10, optB88-vdW and RPBE are single points on those structures. optB88-vdW is close kin to rev-vdW-DF2, so their agreement shows little, and RPBE has no dispersion, so it binds large fragments too weakly. A star marks what is adsorbed. Each fragment is alone in its cell on a clean face, where a film that grows is crowded and rough. Energies are electronic, with no zero-point energy unless they say so. The slab is Rh48Si48, with its lowest 48 atoms held, in a cell of 1.58 nm² by 25 Å, with a dipole correction. Its k-mesh is 2×2 shifted for structures and 2×2 shifted for energies, which are extrapolated from a Gaussian smearing of 0.2 eV. Each energy had a search for lower electronic states. rev-vdW-DF2's also tested for a magnet, and the other methods have spin only where it found one. Wavenumbers are with the slab held still, so by the reduced mass the stretch of a bond to one of its atoms is too low, by up to about half where that atom is much the lighter. Reactants and products are each at their lowest found, and apart, from runs that aren't among those timed here. Atoms count as bonded within 1.22 times the sum of their covalent radii plus 0.1 Å, and hollows of different stacking aren't told apart.", "search": "The learned potential PET-MAD began 18 scans and 40 guesses with the bonds half made, and refined the lowest, which it also tried at 24 other places. Another learned potential climbed from 32 copies of the lowest tops. A second search began from a low pose of Rh(acac)* that DFT had relaxed. DFT tried 4 of the lowest paths, and a lower one may exist. Moves between sites and conformers are taken to be faster than the step. One calculator jumped between all these structures, which is the likely cause of any warning on its trajectory's energy.", "known_errors": ["Against 15 barriers of small molecules on Ru, Rh, Ir and NiAl, derived from measurements (three are those of functionals that match molecular beams, one of them RPBE), the mean absolute error was 0.41 eV (46% of the mean size) in rev-vdW-DF2, 0.50 (55%) in r²SCAN+rVV10, 0.35 (39%) in optB88-vdW and 0.16 (18%) in RPBE. On average rev-vdW-DF2 put the 7 from the gas 0.56 eV (77%) too low, the 5 splittings on the surface 0.29 eV (31%) too low and the 3 recombinations 0.28 eV (22%) too high. In rev-vdW-DF2, 29 differences between them of over 0.2 eV (0.87 on average) were 58% off, and 86% had the right sign. So rev-vdW-DF2 missed our pass mark (0.2 eV and 25%, with differences under 50% off and 85% right in sign). RPBE met it. Trends between faces are barely tested. No measured case had a halogen, a precursor or a large ligand, or was on Mo or a silicide.", "In all 26 whole reactions that were checked against tabulated enthalpies (of metal halides, carbonyls and RuO₄), all four methods put the way from the gaseous precursor to the film too far uphill, by a mean 1.6 to 1.9 eV a molecule (47% to 57% of the mean size). Their spread doesn't show this error, and how it's shared among the steps is unknown.", "A random 162 steps were searched again on PET-MAD alone, about three times as hard and from another seed. In rev-vdW-DF2 its top was over 0.1 eV lower (about 14% of a typical barrier) in 24, and that much higher in 11. Only 10 of the lower ones were converged saddles that lead to the products, and those were at most 0.5 eV lower.", "As a test of the program alone, VASP made r²SCAN+rVV10 single points on the same structures for 1099 steps of smaller fragments without spin. Its barriers differed from our DFT code's by a mean 0.004 eV (0.6% of their mean size), and by at most 0.03."], "outcome": "The top is a saddle that was converged on DFT's forces, with a negative curvature along its mode. DFT relaxations from its two sides gave the structures before and after it. Those could stop at 0.05 eV/Å, so either may be a shelf and no true minimum.", "top_above_the_reactants_eV": {"rev-vdW-DF2": 0.48, "r²SCAN+rVV10": 0.47, "optB88-vdW": 0.55, "RPBE": 0.54, "range": "0.08 eV, 16% of their mean size (0.08 eV without RPBE)"}, "reaction_energy_eV": {"rev-vdW-DF2": 0.59, "r²SCAN+rVV10": 0.53, "optB88-vdW": 0.5, "RPBE": 0.42, "range": "0.17 eV, 33% of their mean size (0.09 eV without RPBE)", "signs": "agree"}, "rates": {"about": "By transition-state theory, at kT/h over the highest in free energy of the top and the two sides, with no tunnelling, diffusion or count of equivalent paths. Where two fragments meet, a constant is per site, and is to be multiplied by both coverages. The adsorbate's atoms vibrate harmonically on a rigid slab, with imaginary modes and those under 50 cm⁻¹ raised to that, which understates the entropy of what is loosely bound.", "°C": [200, 300, 400], "forward": {"rev-vdW-DF2_zero_point_change_to_the_top_eV": -0.13, "rev-vdW-DF2_prefactor_over_the_top_at_300_°C_per_s": "1.0e+13", "log10_rate_constant_per_s": {"rev-vdW-DF2": [7.4, 8.5, 9.2], "r²SCAN+rVV10": [8.1, 9.0, 9.7], "optB88-vdW": [8.3, 9.2, 9.8], "RPBE": [8.6, 9.5, 10.0], "range": [1.2, 1.0, 0.8], "range_without_RPBE": [0.9, 0.7, 0.6]}}, "backward": {"rev-vdW-DF2_zero_point_change_to_the_top_eV": -0.06, "rev-vdW-DF2_prefactor_over_the_top_at_300_°C_per_s": "1.3e+13", "log10_rate_constant_per_s": {"rev-vdW-DF2": [13.0, 13.1, 13.1], "r²SCAN+rVV10": [13.0, 13.1, 13.1], "optB88-vdW": [13.0, 13.1, 13.1], "RPBE": [12.5, 12.6, 12.8], "range": [0.5, 0.5, 0.3], "range_without_RPBE": [0.0, 0.0, 0.0]}}}, "in_rev-vdW-DF2": {"apart": {"Rh(acac)*": "Rh to 3 Rh and 2 Si; O to 1 Si (×2)", "Rh(CH3C(O)CHC(CH2)O)*": "Rh to 4 Rh and 2 Si; C to 1 Si; O to 1 Si", "H*": "H to 1 Si"}, "along_the_path": {"before": {"eV_against_the_top_on_the_structures_mesh": -0.47, "parting_C11–H14_Å": 1.1, "bonded": "Rh to 3 Rh and 2 Si; O to 1 Si (×2)"}, "top": {"eV_against_the_top_on_the_structures_mesh": 0.0, "parting_C11–H14_Å": 1.62, "bonded": "Rh to 4 Rh and 2 Si; O to 1 Si (×2)"}, "after": {"eV_against_the_top_on_the_structures_mesh": -0.31, "parting_C11–H14_Å": 2.45, "bonded": "Rh to 4 Rh and 2 Si; O to 1 Si (×2); H to 1 Rh"}}, "at_the_top": {"bonds_to_the_slab_Å": {"Rh1–Si(s)": [2.39, 2.46], "Rh1–Rh(s)": [2.74, 2.75, 2.91, 2.97], "O7–Si(s)": [1.71], "O15–Si(s)": [1.73]}, "own_bonds_Å": {"C2–C6": 1.49, "C6–O7": 1.33, "C6–C8": 1.39, "Rh1–C10": 2.21, "C8–C10": 1.45, "Rh1–C11": 2.21, "C10–C11": 1.45, "Rh1–H14": 1.61, "C10–O15": 1.37}, "bader_charge_e": -1.51, "bader_charges_e": {"Rh1": -0.17, "C2": 0.02, "C6": 0.64, "O7": -1.36, "C8": -0.05, "C10": 0.53, "C11": -0.08, "O15": -1.32}, "work_function_eV": {"clean": 4.84, "with_it": 4.33}, "d_band_centre_of_the_bonded_atoms_when_clean_eV": -2.06, "largest_move_of_a_slab_atom_Å": 0.31, "wavenumbers_cm-1": "764i 46 93 103 109 126 151 171 189 196 236 283 315 337 403 415 446 503 561 619 645 789 844 849 936 992 1000 1028 1043 1156 1243 1285 1330 1350 1406 1416 1427 1510 1897 2890 2975 3021 3043 3078 3107", "structure_Å": "Rh1 0.00 0.00 0.96; C2 -2.55 -3.01 3.18; H3 -2.48 -3.73 2.33; H4 -3.46 -3.27 3.73; H5 -1.67 -3.15 3.82; C6 -2.65 -1.63 2.63; O7 -3.75 -1.42 1.90; C8 -1.66 -0.69 2.84; H9 -0.86 -1.02 3.50; C10 -1.54 0.69 2.40; C11 -0.29 1.36 2.68; H12 -0.30 2.45 2.55; H13 0.29 1.01 3.54; H14 0.92 1.16 1.61; O15 -2.61 1.40 1.95; Si(s) 0.11 0.01 -1.50; Rh(s) -2.19 -0.30 -0.93; Rh(s) 2.16 1.13 -0.73; Rh(s) -0.49 2.22 -0.57; Rh(s) -0.15 -2.28 -0.58; Si(s) 1.96 -1.17 0.23; Si(s) -4.05 -1.44 0.22; Si(s) -2.73 1.75 0.25"}}, "notes": ["In rev-vdW-DF2, r²SCAN+rVV10 the top lies below the reactants or the products, so the barrier is only the rise to the higher of those."], "run_times": ["a search for a fragment's poses with the learned potential PET-MAD (111 atoms): 1,244 s on 16 vCPUs (AMD EPYC).", "a search for a step's saddles with the learned potential PET-MAD, 2 runs (111 atoms): 556 to 1,460 s each on 16 vCPUs (AMD EPYC).", "rev-vdW-DF2 search for a saddle and its ends in our DFT code, with the learned potential PET-MAD choosing the steps, 2 runs (111 atoms): 1,151 to 3,297 s each on 16 vCPUs (Intel Xeon).", "rev-vdW-DF2 relaxation of a slab in our DFT code (96 atoms): 34 s on 16 vCPUs (AMD EPYC).", "rev-vdW-DF2 single point on a slab in our DFT code, with a search for lower electronic states, 3 runs (96 to 111 atoms): 30 to 517 s each on 16 vCPUs (AMD EPYC).", "r²SCAN+rVV10 single point on a slab in our DFT code, with a search for lower electronic states, 2 runs (96 to 111 atoms): 138 to 156 s each on 16 vCPUs (AMD EPYC).", "optB88-vdW single point on a slab in our DFT code, with a search for lower electronic states, 2 runs (96 to 111 atoms): 26 to 58 s each on 16 vCPUs (AMD EPYC).", "RPBE single point on a slab in our DFT code, with a search for lower electronic states, 2 runs (96 to 111 atoms): 19 to 100 s each on 16 vCPUs (AMD EPYC, Intel Xeon).", "searches for saddles and their ends with a learned potential, and not DFT (111 atoms): 32 s on one shared H100.", "rev-vdW-DF2 force constants of an adsorbate by finite differences in our DFT code, 3 runs (111 atoms): 585 to 2,162 s each on 16 vCPUs (AMD EPYC, Intel Xeon)."]}